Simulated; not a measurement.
{"fragment": "CH3CH(CH3)OH", "formula": "C3H8O", "covered_by": "cymene*, 1 in the cell, or 0.6 a nm²", "abbreviations": {"cymene": "p-cymene, C10H14"}, "face": "Ru(0001)", "about": "Part of a network of reactions for the thermal atomic layer deposition of Ru on itself. The slab was cut from the crystal at rev-vdW-DF2's lattice (a = 2.711, c = 4.276 Å), and is 6.4 Å thick, with its lowest 50% of atoms held. In rev-vdW-DF2's tests of this slab with Cl, CO and an adatom, a finer k-mesh than the energies' moved an energy of adsorption by up to 0.01 eV (0.5%), a wider cell (where the site was the same) by 0.01 eV (0.6%), and more held layers by 0.07 eV (3.3%), where the percentages are of those energies' mean size.", "method": "Plane-wave PAW DFT in our DFT code. rev-vdW-DF2 made the structures and vibrations, from starts that learned potentials proposed, and r²SCAN+rVV10, optB88-vdW and RPBE are single points on those structures. optB88-vdW is close kin to rev-vdW-DF2, so their agreement shows little. RPBE has no dispersion, so it binds large fragments too weakly, to the slab and to each other. A star marks what is adsorbed. Energies are electronic, with no zero-point energy unless they say so. PET-MAD ran with D3 dispersion. The slab is Ru100, with its lowest 50 atoms held, in a cell of 1.59 nm² by 25 Å, with a dipole correction. Its k-mesh is 2×2 shifted for structures and 3×3 shifted for energies, which are extrapolated from a Gaussian smearing of 0.2 eV. Each energy had a search for lower electronic states. rev-vdW-DF2's also tested for a magnet, and the other methods have spin only where it found one. In a bond or a structure the slab's atoms are marked (s) and the layer's (l), and z is from the slab's highest atom under the layer alone. Atoms count as bonded within 1.22 times the sum of their covalent radii plus 0.1 Å, and hollows of different stacking aren't told apart. Wavenumbers are with the slab held still, so by the reduced mass the stretch of a bond to one of its atoms is too low, by up to about half where that atom is much the lighter. The layer is held still too, so the stretch of a heavy atom's bond to one of its light atoms can be several times too low. The layer's copies are spectators, and whatever the equation names is added to them. Every structure has that same count, which stay whole on the slab but are arranged anew, and its energy is taken against the layer alone, as its own search arranged it, which needn't be the lowest way. What is added can squeeze the spectators into the rest of a small cell, which can cost more than on a wide face at this coverage. Only a metal atom that is added, bare or in a complex, may bond to spectators, and not if one of its ligands is their like. Any other bond to one counts as another species, and so as another step. Whether such a layer would form, or last at a process's temperature, isn't tested here.", "the_layer_alone_in_rev-vdW-DF2": {"copies_by_their_bonds": {"C to 1 Ru (×5); H to 1 Ru": 1}}, "known_errors": ["Against 9 binding energies of H, O and small molecules on Ru, Rh and Ir, derived from measurements, the mean absolute error was 0.33 eV (29% of the mean size) in rev-vdW-DF2, 0.49 (43%) in r²SCAN+rVV10, 0.33 (29%) in optB88-vdW and 0.29 (25%) in RPBE. In rev-vdW-DF2, all of them were too strong. RPBE's error is mostly that of NH₃ and two alkanes, which it binds too weakly or not at all. In rev-vdW-DF2, 7 differences between them of over 0.2 eV (0.61 on average) were 25% off, and 100% had the right sign. So rev-vdW-DF2 missed our pass mark (0.2 eV and 25%, with differences under 50% off and 85% right in sign). Trends between faces are barely tested. No measured case had a halogen, a precursor or a large ligand, or was on Mo or a compound.", "That check is of clean faces. Among spectators only two values were checked, water's binding among O on Ru and CO's barrier to burning among O on Rh (with 0.44 of a layer, against the measured 0.5), and the mean absolute error was 0.18 eV (20% of the mean size) in rev-vdW-DF2, 0.33 (37%) in r²SCAN+rVV10, 0.18 (21%) in optB88-vdW and 0.27 (30%) in RPBE. These are too few for a pass.", "A lower arrangement may exist. A fragment that is no step's reactant has seldom had such a start.", "Of 161 random states and tops on covered faces, a search twice as long from another seed found one lower by over 0.1 eV for 29 (18%), by 1.12 eV at most, and only a higher one for 25. It found one for 1 of the 2 that had none.", "In 14 random cases with no spin in the narrower cells, VASP's r²SCAN+rVV10 gave the saddles' heights over their two ends within 0.008 eV of this program's on average (1.0% of their mean size), and 0.04 eV at worst."], "search": "The learned potential PET-MAD relaxed 73 starts, and then 32 changes to the lowest. Another learned potential relaxed the lowest again. DFT relaxed 4 of the proposed structures.", "reaction": "CH3CH(CH3)OH(g) → CH3CH(CH3)OH*", "its_energy_eV": {"covered": {"rev-vdW-DF2": -0.85, "r²SCAN+rVV10": -1.03, "optB88-vdW": -0.94, "RPBE": 0.11, "range": "1.14 eV, 156% of their mean size (0.18 eV without RPBE)", "signs": "differ, but only by RPBE's"}, "clean": {"rev-vdW-DF2": -0.91, "r²SCAN+rVV10": -1.1, "optB88-vdW": -0.97, "RPBE": -0.02}}, "rise_from_the_clean_face_eV": {"rev-vdW-DF2": 0.06, "r²SCAN+rVV10": 0.07, "optB88-vdW": 0.03, "RPBE": 0.13, "range": "0.10 eV, of values near zero (0.04 eV without RPBE)", "signs": "too near zero to tell"}, "in_rev-vdW-DF2": {"bonded": "O to 1 Ru", "bonded_on_the_clean_face": "O to 1 Ru", "bonds_to_the_slab_Å": {"O11–Ru(s)": [2.29]}, "own_bonds_Å": {"C1–C5": 1.52, "C5–C7": 1.51, "C5–O11": 1.47}, "bader_charge_e": -0.01, "bader_charges_e": {"C1": 0.02, "C5": 0.43, "C7": 0.02, "O11": -1.05}, "work_function_eV": {"the_layer_alone": 4.25, "with_it": 3.88}, "wavenumbers_cm-1": "46 55 67 95 122 183 231 270 366 398 485 519 780 888 907 924 1062 1082 1151 1211 1293 1332 1354 1366 1418 1424 1439 1446 2748 2900 2932 2978 2997 3011 3017 3417", "to_the_nearest_spectators_Å": ["O11–H(l) 2.98"], "structure_Å": "C1 0.00 0.00 4.13; H2 -0.47 0.73 4.81; H3 0.30 -0.88 4.72; H4 0.91 0.44 3.70; C5 -0.96 -0.41 3.04; H6 -0.44 -1.11 2.34; C7 -2.24 -1.05 3.53; H8 -2.91 -1.30 2.69; H9 -2.01 -1.98 4.07; H10 -2.78 -0.37 4.21; O11 -1.34 0.77 2.26; H12 -0.57 1.38 2.21; Ru(s) -1.54 0.68 -0.02; H(l) -3.50 2.80 2.60"}, "notes": ["Some of the clean face's values are from a cell of another width."], "run_times": ["a search for a fragment's layers with the learned potential PET-MAD (244 atoms): 3,726 s on 16 vCPUs (AMD EPYC).", "anneals by molecular dynamics, and relaxations with a learned potential, and not DFT (124 atoms): 136 s on one shared H100.", "relaxations with a learned potential, and not DFT, 2 runs (124 to 136 atoms): 2 s each on one shared H100.", "rev-vdW-DF2 relaxation of a slab in our DFT code, 9 runs (124 to 136 atoms): 252 to 606 s each on 16 vCPUs (AMD EPYC).", "a run of our DFT code that needed more memory (124 atoms): 637 s on 16 vCPUs (AMD EPYC).", "rev-vdW-DF2 single point on a slab in our DFT code, with a search for lower electronic states (124 atoms): 344 s on 32 vCPUs (AMD EPYC).", "a search for a fragment's poses with the learned potential PET-MAD (112 atoms): 652 s on 16 vCPUs (Intel Xeon).", "a search for a fragment's poses among spectators with the learned potential PET-MAD (136 atoms): 696 s on 16 vCPUs (AMD EPYC).", "r²SCAN+rVV10 single point on a slab in our DFT code, with a search for lower electronic states, 2 runs (124 to 136 atoms): 345 to 802 s each on 16 vCPUs (AMD EPYC, Intel Xeon).", "optB88-vdW single point on a slab in our DFT code, with a search for lower electronic states, 2 runs (124 to 136 atoms): 95 to 446 s each on 16 vCPUs (AMD EPYC, Intel Xeon).", "RPBE single point on a slab in our DFT code, with a search for lower electronic states, 2 runs (124 to 136 atoms): 77 to 112 s each on 16 vCPUs (AMD EPYC).", "rev-vdW-DF2 single point on a slab in our DFT code, with a search for lower electronic states, 2 runs (124 to 136 atoms): 85 to 961 s each on 16 vCPUs (AMD EPYC).", "rev-vdW-DF2 force constants of an adsorbate by finite differences in our DFT code, 2 runs (136 atoms): 2,352 to 2,720 s each on 16 vCPUs (Intel Xeon)."]}